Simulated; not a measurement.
{"formula": "BaThBr6", "space_group": "Pmma", "property": "phonon spectrum", "method": {"name": "harmonic phonons by finite displacements in r²SCAN+rVV10", "program": "The DFT code for the forces and phonopy 4.13 for the interpolation, with our own scripts for the force constants and sums", "known_error": "In our tests of r²SCAN on insulators without moments, the highest optical frequency at Γ, without any longitudinal shift, was typically 1.3% from the measured one (91 crystals) and the entropy at 298 K 1.2% (62), with nine in ten within about 6 and 4%, but one soft polar mode was 30% too low."}, "notes": ["The force constants are from frozen waves at 8 distinct wavevectors, on a superlattice that is at least 9 Å across.", "The LO–TO splitting is from Born charges and ε∞ found by perturbation theory with r²SCAN.", "The optical frequencies at Γ are without the shift of the longitudinal modes.", "The sums over the modes are given whether or not the crystal survives to each temperature, and leave out anharmonicity and thermal expansion.", "An instability between the calculated wavevectors could be missed, as could a weak one to a uniform strain.", "The Debye temperature is that of a Debye spectrum with the same mean frequency, and can lie far from the usual one, which rests on the sound waves.", "The dispersion's lines are in the reciprocal axes of the conventional cell, and run from Γ up to the wave that doubles the primitive cell. A point with * is interpolated, which is least sure for the lowest branches, and can make a real mode imaginary. At ζ = 0 the longitudinal modes have their shift for that direction. On a superlattice under 10 Å across, a low mode with * can be off by half or more, as one was in our test of HfVGe.", "Wavevectors q are in the reciprocal axes of the conventional cell.", "The vibrations are calculated without spin–orbit coupling, which can shift them with such heavy atoms.", "The remaining notes are on the crystal's structure and ground state.", "The gap of a halide in r²SCAN+rVV10 is typically 25 to 35% too narrow, by our tests.", "With spin–orbit coupling a gap in r²SCAN+rVV10 is usually too narrow, so it needn't be nearer the real one than the gap without."], "caution": "Some of these results are doubtful; see the notes after them.", "values": {"has_imaginary_modes": false, "highest_frequency_cm-1": 182, "optical_frequencies_at_gamma_cm-1": [26, 32, 46, 56, 58, 59, 62, 62, 64, 76, 82, 87, 88, 91, 91, 93, 94, 95, 96, 96, 102, 105, 109, 113, 116, 121, 124, 125, 126, 128, 129, 129, 130, 133, 134, 137, 138, 143, 143, 146, 149, 157, 159, 168, 174], "highest_longitudinal_frequency_at_gamma_cm-1": 182, "frequencies_at_zone_boundary_cm-1": {"q = (0, 0, 1/2)": [10, 12, 24, 27, 30, 45, 54, 56, 58, 59, 62, 63, 77, 84, 88, 88, 89, 90, 92, 92, 95, 97, 102, 103, 106, 109, 110, 119, 124, 125, 125, 127, 129, 130, 132, 133, 134, 137, 137, 138, 143, 148, 148, 155, 157, 163, 171, 174], "q = (1/2, 0, 0)": [24, 24, 32, 32, 47, 47, 54, 54, 56, 56, 66, 66, 75, 75, 84, 84, 91, 91, 94, 94, 98, 98, 107, 107, 108, 108, 113, 113, 116, 116, 124, 124, 130, 130, 131, 131, 133, 133, 139, 139, 145, 145, 150, 150, 172, 172, 177, 177], "q = (0, 1/2, 0)": [31, 43, 45, 47, 49, 54, 55, 64, 64, 65, 65, 71, 76, 79, 82, 82, 88, 90, 94, 96, 98, 100, 101, 102, 102, 106, 107, 107, 110, 115, 118, 119, 120, 126, 128, 131, 132, 135, 139, 140, 141, 148, 150, 154, 163, 164, 167, 174], "q = (1/2, 0, 1/2)": [31, 31, 33, 33, 42, 42, 54, 54, 54, 54, 67, 67, 76, 76, 84, 84, 92, 92, 95, 95, 97, 97, 106, 106, 110, 110, 112, 112, 116, 116, 125, 125, 128, 128, 133, 133, 134, 134, 139, 139, 142, 142, 151, 151, 168, 168, 179, 179], "q = (0, 1/2, 1/2)": [32, 36, 40, 46, 46, 60, 62, 62, 63, 65, 65, 68, 77, 79, 82, 83, 84, 90, 94, 96, 99, 100, 100, 101, 102, 105, 109, 110, 111, 118, 120, 120, 120, 125, 128, 129, 131, 134, 137, 142, 142, 147, 148, 154, 163, 164, 168, 173], "q = (1/2, 1/2, 0)": [34, 34, 45, 45, 48, 48, 61, 61, 66, 66, 67, 67, 77, 77, 79, 79, 82, 82, 86, 86, 104, 104, 108, 108, 109, 109, 112, 112, 113, 113, 122, 122, 124, 124, 126, 126, 129, 129, 140, 140, 142, 142, 158, 158, 162, 162, 169, 169], "q = (1/2, 1/2, 1/2)": [34, 34, 38, 38, 52, 52, 62, 62, 66, 66, 67, 67, 78, 78, 81, 81, 82, 82, 82, 82, 103, 103, 110, 110, 110, 110, 112, 112, 114, 114, 122, 122, 124, 124, 128, 128, 129, 129, 139, 139, 141, 141, 158, 158, 162, 162, 169, 169]}, "dispersion_cm-1": {"(ζ, 0, 0)": {"ζ = 0": [0, 0, 0, 26, 32, 46, 57, 58, 59, 61, 62, 64, 77, 82, 88, 90, 91, 91, 93, 94, 95, 96, 102, 104, 105, 109, 113, 116, 121, 125, 125, 126, 128, 129, 129, 130, 133, 137, 138, 139, 143, 146, 149, 157, 159, 168, 174, 182], "ζ = 1/4*": [11, 18, 29, 34, 37, 38, 55, 56, 57, 59, 64, 67, 76, 86, 86, 86, 88, 89, 92, 95, 96, 101, 103, 105, 105, 108, 113, 114, 118, 121, 125, 126, 127, 128, 130, 133, 134, 136, 136, 139, 142, 147, 148, 154, 164, 172, 175, 180], "ζ = 1/2": [24, 24, 32, 32, 47, 47, 54, 54, 56, 56, 66, 66, 75, 75, 84, 84, 91, 91, 94, 94, 98, 98, 107, 107, 108, 108, 113, 113, 116, 116, 124, 124, 130, 130, 131, 131, 133, 133, 139, 139, 145, 145, 150, 150, 172, 172, 177, 177]}, "(0, ζ, 0)": {"ζ = 0": [0, 0, 0, 26, 32, 46, 56, 58, 59, 61, 64, 66, 76, 82, 87, 88, 91, 91, 93, 94, 95, 96, 96, 105, 109, 113, 116, 118, 124, 125, 126, 128, 129, 129, 130, 133, 133, 137, 138, 141, 143, 146, 149, 157, 159, 168, 174, 175], "ζ = 1/4*": [29, 37, 43, 44, 45, 49, 54, 61, 61, 62, 71, 74, 77, 77, 82, 84, 89, 90, 94, 96, 96, 97, 98, 100, 104, 109, 114, 114, 115, 119, 120, 126, 127, 128, 130, 132, 133, 135, 137, 139, 143, 145, 151, 153, 159, 166, 169, 177], "ζ = 1/2": [31, 43, 45, 47, 49, 54, 55, 64, 64, 65, 65, 71, 76, 79, 82, 82, 88, 90, 94, 96, 98, 100, 101, 102, 102, 106, 107, 107, 110, 115, 118, 119, 120, 126, 128, 131, 132, 135, 139, 140, 141, 148, 150, 154, 163, 164, 167, 174]}, "(0, 0, ζ)": {"ζ = 0": [0, 0, 0, 26, 32, 46, 56, 58, 59, 62, 63, 64, 76, 82, 87, 88, 91, 91, 93, 94, 95, 96, 96, 102, 107, 109, 113, 121, 124, 125, 126, 128, 128, 129, 130, 133, 133, 137, 138, 138, 143, 143, 149, 157, 159, 162, 171, 174], "ζ = 1/4*": [7, 8, 17, 26, 31, 46, 55, 58, 59, 60, 62, 63, 77, 83, 87, 88, 91, 91, 91, 93, 94, 97, 100, 102, 108, 108, 112, 120, 124, 125, 125, 127, 129, 130, 131, 132, 134, 137, 137, 138, 143, 146, 149, 156, 158, 163, 171, 174], "ζ = 1/2": [10, 12, 24, 27, 30, 45, 54, 56, 58, 59, 62, 63, 77, 84, 88, 88, 89, 90, 92, 92, 95, 97, 102, 103, 106, 109, 110, 119, 124, 125, 125, 127, 129, 130, 132, 133, 134, 137, 137, 138, 143, 148, 148, 155, 157, 163, 171, 174]}}, "density_of_states": {"bin_width_cm-1": 10, "percent_of_modes": [0, 1, 1, 4, 6, 5, 7, 6, 8, 8, 10, 8, 11, 8, 6, 4, 5, 3]}, "mean_frequency_cm-1": 103, "mean_frequency_by_element_cm-1": {"Ba": 86, "Th": 88, "Br": 108}, "debye_temperature_of_the_mean_frequency_K": 197, "widest_gap_cm-1": 0, "zero_point_energy_meV_per_atom": 19.1, "vibrational_free_energy_meV_per_atom": {"50 K": 18, "100 K": 10, "200 K": -19, "298 K": -60, "600 K": -231, "1000 K": -517}, "vibrational_entropy_J_per_K_mol_atoms": {"50 K": 8.0, "100 K": 19.9, "200 K": 35.4, "298 K": 45.0, "600 K": 62.2, "1000 K": 74.9}, "isochoric_heat_capacity_J_per_K_mol_atoms": {"50 K": 13.0, "100 K": 20.5, "200 K": 23.7, "298 K": 24.4, "600 K": 24.8, "1000 K": 24.9}, "isochoric_specific_heat_at_298_K_J_per_g_K": 0.23, "mean_on_site_force_constant_N_per_m": {"Ba": 71, "Th": 130, "Br": 62}, "rms_displacement_along_one_axis_at_298_K_Å": {"Ba": 0.128, "Th": 0.105, "Br": 0.127}, "rms_displacement_along_one_axis_at_0_K_Å": {"Ba": 0.043, "Th": 0.033, "Br": 0.049}, "rms_displacement_by_axis_at_298_K_Å": {"Ba": {"a": 0.107, "b": 0.109, "c": 0.161}, "Th": {"a": 0.101, "b": 0.094, "c": 0.119}, "Br": {"a": 0.129, "b": 0.126, "c": 0.125}}}, "structure": {"cell": {"a": 9.434, "b": 4.545, "c": 11.584}, "sites": [["Ba", "2e", 0.25, 0, 0.2472], ["Th", "2f", 0.25, 0.5, 0.7682], ["Br", "2e", 0.25, 0, 0.5899], ["Br", "2f", 0.25, 0.5, 0.0405], ["Br", "4i", 0.0717, 0, 0.8622], ["Br", "4j", 0.0366, 0.5, 0.3497]], "relaxed_in": "r²SCAN+rVV10", "starting_structure": "a calculated one from the Materials Project"}, "ground_state": {"method": "r²SCAN+rVV10", "program": "dft", "energy_above_hull_meV_per_atom": 45, "magnetic_order": "none"}, "notes_on_the_results": {"notes": ["The zone's boundary is listed only where a wave doubles the cell. The softest mode there has 56% of its kinetic energy on Br, 28% on Th and 16% on Ba, and moves the atoms mostly along a.", "The spectrum has no gap wider than 6 cm⁻¹.", "The displacements are rough, since they rest on long waves that slide layers, chains or molecules past one another."]}, "run_times": {"this_property": ["r²SCAN+rVV10 single point (16 atoms, 32 k-points): 21 s on 4 vCPUs (AMD EPYC).", "r²SCAN+rVV10 single point, 66 runs: from 8 s (16 atoms, 32 k-points) to 24 s (32 atoms, 16 k-points) on 16 vCPUs (AMD EPYC), summing to 19 min.", "r²SCAN DFPT permittivity and Born charges with their ground state (16 atoms, 20 k-points, further k-points of its own for the field's response): 22 s on 16 vCPUs (AMD EPYC).", "phonopy, phonon spectrum and thermal properties from given force constants (16 atoms): 3 s on 4 vCPUs (AMD EPYC).", "phonopy, phonon density of states from given force constants (16 atoms): 1 s on 4 vCPUs (AMD EPYC).", "phonopy, phonon dispersion from given force constants (16 atoms): 2 s on 4 vCPUs (AMD EPYC).", "Together these used 5.1 vCPU-hours."]}}